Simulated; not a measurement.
{"formula": "CaLa4Sn15", "space_group": "P4/mmm", "property": "Bader charges", "method": {"name": "r²SCAN, with Bader's analysis of the density", "program": "our DFT code", "known_error": "In our tests on over 100 crystals, our DFT code's and VASP's mean charges of an element differed by 0.01 e in the median, and by about 0.3 e at most, in perchlorates, where our DFT code's match a calculation with all the electrons."}, "notes": ["Sites are numbered by element in the order of the structure's list, and are given only where an element's atoms differ by 0.05 e or more.", "A Bader charge is not an oxidation state: in a salt it's usually smaller, and in an alloy it also counts how the atoms share the space.", "Our own script averages the atoms' charges, and gives any maximum of the density on a bond between two like atoms of a non-metal or metalloid to those atoms.", "Electrons between the atoms, as in an electride, count as an atom's unless the density has a maximum there.", "The values leave out spin–orbit coupling.", "The remaining notes are on the crystal's structure and ground state.", "r²SCAN puts grey tin, the reference for Sn, about 0.1 eV per atom too far below white tin, the metal (against the real difference in Mehl et al., arXiv:2010.07168). So a metal's formation energy can be about 0.1 eV too high for each Sn atom, as our fit to measured intermetallics also finds, with a wide scatter. That changes its energy above the hull only where elemental Sn is a competing phase."], "structure": {"cell": {"a": 4.781, "c": 24.009}, "sites": [["Ca", "1a", 0, 0, 0], ["La", "2g", 0, 0, 0.1997], ["La", "2g", 0, 0, 0.3993], ["Sn", "1c", 0.5, 0.5, 0], ["Sn", "2e", 0, 0.5, 0.5], ["Sn", "2h", 0.5, 0.5, 0.1977], ["Sn", "2h", 0.5, 0.5, 0.3997], ["Sn", "4i", 0, 0.5, 0.0971], ["Sn", "4i", 0, 0.5, 0.2991]], "relaxed_in": "r²SCAN", "starting_structure": "a calculated one from the Alexandria database"}, "values": {"mean_charges_e": {"Ca": 1.33, "La": 1.34, "Sn": -0.45}, "charges_of_unlike_sites_e": {"Sn1": -0.41, "Sn2": -0.44, "Sn3": -0.46, "Sn4": -0.45, "Sn5": -0.44, "Sn6": -0.45}, "mean_basin_volumes_Å3": {"Ca": 14.4, "La": 23.0, "Sn": 29.5}}, "ground_state": {"method": "r²SCAN", "program": "our DFT code", "energy_above_hull_meV_per_atom": 13, "magnetic_order": "none"}, "run_times": {"this_property": ["Our DFT code, r²SCAN single point with Bader charges (20 atoms, 392 k-points): 57 s on 16 vCPUs (Intel Xeon)."]}}